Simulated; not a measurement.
{"formula": "CuAu14Sb", "space_group": "Amm2", "property": "plasma frequency and Fermi velocity", "method": {"name": "r²SCAN", "program": "The DFT code and BoltzTraP2 26.3.1", "known_error": "In our tests on 28 metals, its plasma frequencies missed the measured ones by 13% in the median and were mostly too high, most of all in the magnets Fe and FeSn, at 1.7 and 2.6 times the measured."}, "notes": ["BoltzTraP2 interpolated the bands from 6472 irreducible k-points. The sums over the Fermi surface are at 300 K, without spin–orbit coupling. The plasma frequency is Drude's, unscreened. All electrons are taken to have one mean free path λ, which isn't calculated. Correlations that make electrons heavier are left out."], "values": {"plasma_frequency_eV": 5.62, "rms_fermi_velocity_1e5_m_per_s": 8.43, "resistivity_times_mean_free_path_1e-16_ohm_m2": 14.0, "lowest_plasma_frequency_eV": 5.55, "highest_plasma_frequency_eV": 5.68, "resistivity_times_mean_free_path_along_best_axis_1e-16_ohm_m2": 13.3, "resistivity_times_mean_free_path_along_worst_axis_1e-16_ohm_m2": 14.4}, "structure": {"cell": {"a": 9.577, "b": 5.827, "c": 10.111}, "sites": [["Cu", "2a", 0, 0, 0], ["Au", "2b", 0.5, 0, 0.162], ["Au", "2b", 0.5, 0, 0.6644], ["Au", "4c", 0.2421, 0, 0.834], ["Au", "4c", 0.2571, 0, 0.3299], ["Au", "4d", 0, 0.2464, 0.2507], ["Au", "4e", 0.5, 0.2472, 0.914], ["Au", "8f", 0.2475, 0.2456, 0.0809], ["Sb", "2a", 0, 0, 0.5009]], "relaxed_in": "r²SCAN", "starting_structure": "a calculated one from the Alexandria database"}, "ground_state": {"method": "r²SCAN", "program": "dft", "energy_above_hull_meV_per_atom": 51, "magnetic_order": "none"}, "notes_on_the_results": {"notes": ["The plasma frequency is 5.68 eV along a, 5.62 along b and 5.55 along c, with a root mean square of 5.62. On their own k-mesh, these sums have 0.30 states per eV and atom at the Fermi level.", "The resistivity times λ is 13.3 × 10⁻¹⁶ Ω m² along a, 14.3 along b and 14.4 along c, with a harmonic mean of 14.0."]}, "run_times": {"this_property": ["r²SCAN single point with band energies, 25 runs (16 atoms, 180 k-points): from 13 s (bands at 60 k-points) to 3.7 min (bands at 588 k-points) on 16 vCPUs, summing to 54 min.", "BoltzTraP2, band interpolation and Boltzmann transport, 5 runs (16 atoms, 6 bands): from 4 s (60 irreducible k-points) to 36 s (2,349 irreducible k-points) on 4 vCPUs, summing to 71 s.", "BoltzTraP2, band interpolation and Boltzmann transport (16 atoms, 6 bands, 6,472 irreducible k-points): 2.2 min on 32 vCPUs (AMD EPYC).", "Together these used 16 vCPU-hours."]}}